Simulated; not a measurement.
{"formula": "Lu2WO6", "space_group": "P2_12_12_1", "property": "electronic permittivity and Born charges", "method": {"name": "HSE06 perturbation theory, with the ions held, on the structure from r²SCAN", "program": "dft", "known_error": "In our tests of HSE06 on 19 crystals without moments, the electronic permittivity was typically 2% from the measured one, and at worst 35% too low."}, "notes": ["The indices and the reflectance, at normal incidence, hold well below the gap and above the vibrations, and the polarisability is by Clausius and Mossotti's relation. A single permittivity is a mean over directions, and the single index and the reflectance follow from the mean electronic permittivity. The principal indices are listed lowest first, and the birefringence is their spread.", "Tensors have x along a and y in the plane of a and b, and a Born tensor is that of the atom at its site's listed position, with a row for each direction of the field. An element's sites are numbered in the structure's order.", "The structure's stability wasn't tested in HSE06.", "The values leave out spin–orbit coupling.", "The remaining notes are on the crystal's structure and ground state.", "In a wide-gap oxide of Ti, V, Nb, Ta, Mo or W, the gap in r²SCAN is typically 0 to 15% below the measured edge of absorption, by our tests.", "With spin–orbit coupling a gap in r²SCAN is usually too narrow, so it needn't be nearer the real one than the gap without."], "caution": "The crystal's structure or ground state is in some doubt; see the notes after the results.", "structure": {"cell": {"a": 5.135, "b": 8.94, "c": 9.753}, "sites": [["Lu", "4a", 0.0147, 0.1038, 0.4674], ["Lu", "4a", 0.04, 0.2194, 0.8736], ["W", "4a", 0.0376, 0.4948, 0.3448], ["O", "4a", 0.09, 0.8421, 0.032], ["O", "4a", 0.1778, 0.6381, 0.8182], ["O", "4a", 0.1776, 0.9543, 0.302], ["O", "4a", 0.1975, 0.6412, 0.2345], ["O", "4a", 0.2345, 0.1155, 0.0699], ["O", "4a", 0.2468, 0.5896, 0.4955]], "relaxed_in": "r²SCAN", "starting_structure": "a calculated one from the Alexandria database"}, "values": {"electronic_permittivity": 4.16, "refractive_index": 2.04, "principal_refractive_indices": [2.029, 2.031, 2.058], "birefringence": 0.029, "reflectance_below_the_gap": 0.117, "electronic_polarisability_Å3_per_formula_unit": 13.7, "electronic_permittivity_tensor": [[4.24, 0, 0], [0, 4.12, 0], [0, 0, 4.13]], "born_charges_e": [{"site": "Lu1", "mean": 3.77, "tensor": [[3.63, 0.17, 0], [0.04, 3.69, -0.02], [0.29, -0.08, 4.0]]}, {"site": "Lu2", "mean": 4.15, "tensor": [[4.36, -0.08, -0.17], [0.18, 4.33, 0.08], [-0.3, 0.25, 3.76]]}, {"site": "W", "mean": 6.87, "tensor": [[7.19, -0.16, -0.27], [0.03, 6.57, -0.38], [-0.06, -0.15, 6.87]]}, {"site": "O1", "mean": -2.56, "tensor": [[-2.34, 0.3, 0.93], [0.29, -3.28, -1.04], [0.78, -0.78, -2.07]]}, {"site": "O2", "mean": -2.44, "tensor": [[-3.03, 1.18, -0.35], [1.2, -2.23, 0.37], [-0.23, 0.42, -2.07]]}, {"site": "O3", "mean": -2.42, "tensor": [[-2.33, 0.73, -1.17], [0.82, -1.64, 0.33], [-1.22, 0.25, -3.29]]}, {"site": "O4", "mean": -2.34, "tensor": [[-1.84, -0.86, 0], [-0.99, -2.54, 0.71], [0.04, 0.62, -2.64]]}, {"site": "O5", "mean": -2.56, "tensor": [[-3.1, -1.01, 0.59], [-1.02, -2.52, 0.44], [0.47, 0.51, -2.05]]}, {"site": "O6", "mean": -2.48, "tensor": [[-2.53, -0.2, -0.51], [0.02, -2.38, -0.53], [-0.4, -0.48, -2.52]]}]}, "ground_state": {"method": "r²SCAN", "program": "dft", "energy_above_hull_meV_per_atom": 25, "magnetic_order": "none"}, "notes_on_the_results": {"notes": ["The remaining notes are on the crystal's structure and ground state.", "The crystal lies 25 meV per atom above another structure of this formula, a measured one (COD 7712111) in space group P2/c.", "The ground state's band edges weren't searched for again with spin–orbit coupling, so its gap with that may be too wide."]}, "run_times": {"this_property": ["HSE06 single point (36 atoms, 8 k-points): 55 s on 16 vCPUs (Intel Xeon).", "HSE06 DFPT permittivity and Born charges with their ground state (36 atoms, 8 k-points, further k-points of its own for the field's response): 3.6 min on 16 vCPUs (Intel Xeon).", "Together these used 72 vCPU-minutes."]}}